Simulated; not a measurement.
{"formula": "Sr2CuO2Cl", "space_group": "R-3m", "property": "elastic stiffness", "method": {"name": "r²SCAN, from the stresses under strains of about 1% with the atoms relaxed, at 0 K", "program": "dft", "known_error": "In our tests of r²SCAN on semiconductors and insulators without moments, the bulk modulus was typically 6% from the measured one (167 crystals), and the shear modulus 4%, mostly too high (57)."}, "notes": ["The constants are the independent ones, in Voigt's notation, with x along a and y in the plane of a and b.", "The first three moduli are a polycrystal's, as Hill's means of Reuss's and Voigt's bounds, and they give the sound speeds and the Debye temperature. The hydrostatic bulk modulus is a single crystal's, in the limit of zero pressure. The minimum conductivity is Cahill's estimate of what vibrations alone would carry in the same solid fully disordered, at high temperature, and isn't the crystal's.", "An elastically stable crystal can still have unstable vibrations.", "The remaining notes are on the crystal's structure and ground state.", "r²SCAN puts Cu's and Ag's filled d levels too high, so such a compound's gap is typically 0.8 to 1.5 eV too narrow, and can close."], "structure": {"cell": {"a": 4.012, "c": 27.456}, "sites": [["Sr", "6c", 0, 0, 0.2441], ["Cu", "3a", 0, 0, 0], ["O", "6c", 0, 0, 0.0653], ["Cl", "3b", 0, 0, 0.5]], "relaxed_in": "r²SCAN", "starting_structure": "a measured one from the Crystallography Open Database"}, "values": {"bulk_modulus_GPa": 55.6, "shear_modulus_GPa": 20.6, "young_modulus_GPa": 54.9, "poisson_ratio": 0.34, "elastically_stable": true, "elastic_constants_GPa": {"C11": 89.5, "C12": 45.6, "C13": 36.2, "C33": 86.6, "C44": 17.6, "C14": 4.4}, "density_g_per_cm3": 3.99, "hydrostatic_bulk_modulus_GPa": 55.5, "bulk_modulus_bounds_GPa": [55.5, 55.7], "shear_modulus_bounds_GPa": [19.8, 21.3], "universal_anisotropy_index": 0.37, "bulk_over_shear_modulus": 2.71, "young_moduli_along_x_y_z_GPa": [59.7, 59.7, 67.2], "linear_compressibilities_along_x_y_z_per_TPa": [5.55, 5.55, 6.91], "longitudinal_sound_speed_km_per_s": 4.56, "transverse_sound_speed_km_per_s": 2.27, "mean_sound_speed_km_per_s": 2.55, "debye_temperature_K": 274, "minimum_lattice_thermal_conductivity_W_per_m_K": 0.66}, "ground_state": {"method": "r²SCAN", "program": "dft", "energy_above_hull_meV_per_atom": 0, "magnetic_order": "none"}, "notes_on_the_results": {"notes": ["The remaining notes are on the crystal's structure and ground state.", "The crystal's relaxation began in space group P3_121 with 18 atoms in the primitive cell, and ended within 0.03 Å of the higher symmetry of space group R-3m."]}, "run_times": {"this_property": ["r²SCAN relaxation in a fixed cell for the elastic constants, 5 runs (6 atoms, 196 k-points): from 6 s (1 step) to 29 s (4 steps) on 4 vCPUs (Intel Xeon), summing to 89 s."]}}